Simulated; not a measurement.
{"formula": "ScPdPt2", "space_group": "P4/mmm", "property": "phonon-limited electrical resistivity", "method": {"name": "Harmonic phonons and their coupling to the electrons by linear response in r²SCAN, without spin–orbit coupling, and then the Boltzmann equation, whose result our own script scales to the converged plasma energy", "program": "dft", "known_error": "In our tests it gave 0.35 to 1.6 times the measured resistivities of 37 compounds, and typically 0.85 times."}, "notes": ["Pd and Pt are ordered here on sites with like surroundings, over which a real sample may mix them at random. The resistivity is the ordered model's. Scattering by disorder is left out, and can far outweigh the phonons', so the disordered alloy's may be many times higher.", "The mesh of phonons stands for a supercell 12 Å wide. The electrons' smearing of 0.4 eV, with which the phonons were calculated, can hide a weak charge-density wave. For the sums over the Fermi surface, the phonons and their coupling were interpolated onto a much denser mesh.", "The resistivity that is given without an axis is the inverse of the conductivity's mean over directions, the mean free path is a mean too, and the plasma energy a root mean square.", "Spin–orbit coupling is left out, which may matter with Pt.", "In our tests on 20 superconductors, λ in r²SCAN was typically 1.5 times the value inferred from experiment."], "caution": "Some of these results are doubtful; see the notes after them.", "structure": {"cell": {"a": 3.967, "c": 3.996}, "sites": [["Sc", "1a", 0, 0, 0], ["Pd", "1c", 0.5, 0.5, 0], ["Pt", "2e", 0, 0.5, 0.5]], "relaxed_in": "r²SCAN", "starting_structure": "a calculated one from the Alexandria database"}, "values": {"resistivity_300K_microohm_cm": 16, "resistivity_by_axis_300K_microohm_cm": {"a": 15, "c": 18}, "resistivity_rise_300K_percent_per_K": 0.35, "resistivity_77K_microohm_cm": 2.9, "resistivity_of_8nm_wire_along_best_of_three_axes_300K_microohm_cm": 24, "current_weighted_mean_free_path_300K_nm": 9.1, "drude_lifetime_300K_fs": 13, "electronic_thermal_conductivity_by_wiedemann_franz_300K_W_per_m_K": 45, "plasma_energy_eV": 4.8, "plasma_energy_by_axis_eV": {"a": 5.0, "c": 4.5}, "root_mean_square_fermi_speed_1e6_m_per_s": 0.43, "states_of_both_spins_at_fermi_level_per_eV_per_atom": 0.76, "electron_phonon_coupling_lambda": 0.31, "transport_electron_phonon_coupling": 0.33, "phonon_energy_below_which_half_of_the_transport_coupling_lies_meV": 13, "phonon_energy_below_which_half_of_the_resistivity_at_77K_lies_meV": 13}, "ground_state": {"method": "r²SCAN", "program": "dft", "energy_above_hull_meV_per_atom": 0, "magnetic_order": "none"}, "notes_on_the_results": {"notes": ["In μΩ cm, the resistivity is 1207 times the transport coupling, λ_tr, over the square of the plasma energy in eV, times 0.97 for how fully 300 K excites the phonons, and times 0.97 for the rest: the current favours the states that scatter least, and the bands change within kT of the Fermi level. The rise with temperature and the value at 77 K are by Ziman's formula, which at 77 K lay 10 to 80% above the full Boltzmann equation in our tests.", "The wire is a square one along a, the best of three directions at right angles, whose walls scatter every electron diffusely. Wires in other directions may differ: in our two tests on cubic metals, they gave up to 7% more in NiAl, and about twice as much in ReO₃.", "The mean free path isn't scaled to the converged plasma energy, and its convergence with the mesh for the Fermi surface wasn't checked. With an eighth of the points on the mesh for the Fermi surface, the resistivity comes out within 1%, and the wire's differs by under 1%. The full mesh's density of states is within 3% of the converged one. The phonons' own mesh wasn't refined. The phonons were calculated directly at none of the wavevectors that would double the primitive cell, so an instability there could be missed."]}, "run_times": {"this_property": ["r²SCAN single point (4 atoms, 128 k-points): 6 s on 4 vCPUs (Intel Xeon).", "r²SCAN relaxation (4 atoms, 588 k-points, 4 steps): 10 s on 4 vCPUs (Intel Xeon).", "r²SCAN relaxation (4 atoms, 3,168 k-points, 3 steps): 5 s on 16 vCPUs (AMD EPYC).", "r²SCAN DFPT electron–phonon coupling with its ground state, Boltzmann resistivity and Eliashberg equations (4 atoms, 9×9×9 k-mesh, 3×3×3 q-mesh, 22×22×22 fine k- and q-mesh): 2.9 min on 60 vCPUs (Intel Xeon).", "Together these used 3.0 vCPU-hours."]}}